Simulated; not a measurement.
{"formula": "MgIn2S4", "space_group": "Fd-3m", "property": "point defect", "of": {"defect": "In on Mg's site"}, "method": {"name": "r²SCAN supercell at one k-point, searched from several starting structures in PBEsol, corrected for its size, and set against HSE06's band edges", "program": "VASP 6.6.1, with our DFT code for the band edges and the permittivity, and pydefect 0.10.1 for the correction"}, "notes": ["Charges from +1 to −1 were calculated, in a supercell of 56 atoms whose images lie 10.8 Å apart. There, at one mean-value k-point, away from Γ, VASP relaxed eleven defect structures with PBEsol, and then, with r²SCAN, the best at each charge that the defect held. A relaxation stops, often at its first step in the second functional, once it is predicted to gain under 4 meV more in the first or 8 meV in the second, and that gain is counted. One that runs out of steps may have up to 50 meV left. The size correction (after Kumagai and Oba) uses a static permittivity of 11.4.", "The remaining notes are on the crystal's structure and ground state.", "The gap in r²SCAN is typically 20 to 30% too narrow, by our tests."], "caution": "Some of these results are doubtful; see the notes after them.", "structure": {"origin_choice": 2, "cell": {"a": 10.8}, "sites": [["Mg", "8a", 0.125, 0.125, 0.125], ["In", "16d", 0.5, 0.5, 0.5], ["S", "32e", 0.257, 0.257, 0.257]], "relaxed_in": "r²SCAN", "starting_structure": "a calculated one from the Materials Project"}, "values": {"host_band_gap_eV": 2.75, "stable_charges": [1, -1], "transition_levels": [{"charges": "+1/-1", "above_valence_band_eV": 2.53, "below_conduction_band_eV": 0.22}], "formation_energy_with_fermi_level_at_valence_band_top_eV": {"+1": -2.04, "-1": 3.02}, "formation_energy_with_fermi_level_in_mid_gap_eV": -0.66, "growth_for_these_energies": {"favours_the_defect": "most", "chemical_potentials_from_elements_at_0_K_eV": {"In": -0.38, "Mg": -2.46}, "in_equilibrium_with": ["solid InS from the Materials Project", "solid In₂S₃ from the Materials Project"]}, "opposite_growth": {"chemical_potentials_from_elements_at_0_K_eV": {"In": -1.98, "Mg": -3.35}, "in_equilibrium_with": ["elemental S", "solid MgS from the Materials Project"], "adds_to_formation_energy_eV": 0.71}}, "ground_state": {"method": "r²SCAN", "program": "our DFT code", "energy_above_hull_meV_per_atom": 0, "magnetic_order": "none"}, "notes_on_the_results": {"notes": ["Aligned by the mean electrostatic potential, HSE06's valence-band top lies 0.38 eV below r²SCAN's, and its conduction-band bottom 0.17 eV above r²SCAN's, whose gap is 2.20 eV with the supercell's settings. Unless it is said below, a deep level stays put while those edges move, so its depth changes by that edge's shift.", "The level (+1/−1) takes more than one electron at once (negative U), and there the charge 0 lies 0.18 eV higher by a hydrogen-like estimate.", "At a charge of +1, it has 4 S at 2.48 Å, where Mg had 4 S at 2.47 Å. At a charge of −1, it has 6 S at 2.62 to 3.14 Å and 1 Mg at 3.06 Å, where Mg had 4 S at 2.47 Å (of which 1 S is now 4.14 Å away), and lies 1.7 Å off the site.", "With the Fermi level less than 2.04 eV above the valence-band top its energy is below zero, so it would form until it had pushed the Fermi level back.", "Only the nearest neighbours are listed, so longer bonds may be left out. HSE06 often makes so wide a gap too narrow, by a few tenths of an eV or, in the widest, by over 2 eV, so levels may lie further from one edge or both than is given, and one just inside the true gap may be missed. The edges' error also passes into the formation energies of charged states, and of those with a shallow or localised carrier.", "The remaining notes are on the crystal's structure and ground state.", "Only estimates put some other structures of this formula higher, so one may still be lower. They rest partly on a stored DFT result in our DFT code's r²SCAN+rVV10, shifted by a fit to the scale of our DFT code's r²SCAN, and partly on a structure that a learned potential relaxed, and DFT didn't."], "on_the_method": {"known_error": "This sort of defect wasn't checked systematically, but donors' levels deeper than 0.1 eV were 0.4 eV from measured ones on average, and anion vacancies' 0.6 eV; formation energies were 0.5 eV off for Schottky and Frenkel pairs, nearly all in halides, and a like calculation of neutral oxygen vacancies was 0.8 eV off."}}, "run_times": {"this_property": ["Our DFT code, r²SCAN single point (14 atoms, 3×3×3 k-mesh): 3 s on 4 vCPUs (Intel Xeon 6975P-C).", "Our DFT code, HSE06 single point with band energies (14 atoms, 3×3×3 k-mesh, bands at 1 k-point): 76 s on 16 vCPUs (AMD EPYC).", "Our DFT code, r²SCAN single point with band energies (14 atoms, 4×4×4 k-mesh, bands at 4 k-points): 6 s on 4 vCPUs (AMD EPYC).", "Our DFT code, r²SCAN DFPT Γ-point phonons, permittivity and Born charges with their ground state (14 atoms, 4×4×4 k-mesh, further k-points of its own for the field's response): 32 s on 16 vCPUs (AMD EPYC).", "pydefect, finite-size charge corrections, 11 runs: 1 to 3 s each on 4 vCPUs (AMD EPYC), summing to 27 s.", "Its runs, timed or not, include those on the perfect crystal, and any on an element, but not those behind its hull of competing phases."]}}